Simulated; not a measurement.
{"formula": "CsGeI3", "space_group": "R3m", "property": "relaxed structure and ground state", "method": {"name": "r²SCAN+rVV10", "program": "dft", "spin_orbit_shift_from": {"band gap": "r²SCAN+rVV10+SOC", "formation energy": "r²SCAN+rVV10+SOC"}, "in_general": "The crystal is relaxed with density functional theory in a plane-wave PAW code, using r²SCAN+rVV10, with spin. That is r²SCAN, a meta-GGA functional, with the nonlocal rVV10 term for dispersion forces. DFT starts from a learned potential's guess (PET-MAD or PET-OMat) where that lies near the starting structure, and from the starting structure too where the guess goes far. A few collinear magnetic orders are tried wherever a moment survives, and the relaxation keeps the starting symmetry unless such an order lowers it. All this is at 0 K, for perfectly ordered crystals, without zero-point energy, spin–orbit coupling or a Hubbard U."}, "structure": {"cell": {"a": 8.322, "c": 10.51}, "sites": [["Cs", "3a", 0, 0, 0], ["Ge", "3a", 0, 0, 0.4682], ["I", "9b", 0.1657, 0.8343, 0.3367]], "relaxed_in": "r²SCAN+rVV10", "starting_structure": "a measured one from the Crystallography Open Database", "before_relaxation": {"space_group": "R3m", "cell": {"a": 8.358, "c": 10.61}, "sites": [["Cs", "3a", 0, 0, 0], ["Ge", "3a", 0, 0, 0.4706], ["I", "9b", 0.1639, 0.8361, 0.3391]]}}, "values": {"volume_Å3_per_atom": 42.02, "density_g_per_cm3": 4.63, "formation_energy_eV_per_atom": -0.933, "cohesive_energy_eV_per_atom": 2.77, "band_gap_eV": 0.83, "least_direct_gap_eV": 0.83, "formation_energy_with_spin_orbit_eV_per_atom": -0.92, "band_gap_with_spin_orbit_eV": 0.73, "magnetic_order": "none"}, "measured": ["Measured at an unlisted temperature: a = 8.358 Å and c = 10.610 Å (Stoumpos et al., Journal of the American Chemical Society, 2015; COD 4123710). The relaxed volume is 1.8% smaller. In the measured cell, the relaxed fractional coordinates put every atom within 0.03 Å of its measured place."], "notes_on_the_results": {"notes": ["Relaxed CsGeI₃: space group R3m, 5 atoms in the primitive cell, 42.02 Å³ per atom, 4.63 g/cm³", "Neighbours: Cs has 12 I (6 at 4.16, 3 at 4.23 and 3 at 4.27 Å) [CsI₁₂ cuboctahedron]. Ge has 6 I (3 at 2.76 and 3 at 3.22 Å). I has 2 Ge at 2.76 and 3.22 Å (169° apart) and 4 Cs (2 at 4.16, 1 at 4.23 and 1 at 4.27 Å).", "Formation energy: −0.933 eV per atom, from bcc Cs (space group Im-3m), Ge (space group Fd-3m) and solid I₂ (space group Cmce).", "Magnetism: no moments survive from a start with parallel spins.", "Band gap (r²SCAN+rVV10): 0.83 eV, direct, at the zone-boundary point k = (0, 0, 1.5). Here k is in the reciprocal axes of the conventional cell.", "Band gap in r²SCAN+rVV10, with spin–orbit coupling: 0.73 eV, against 0.83 eV without it. With it the gap is direct, or nearly so.", "In r²SCAN+rVV10 the coupling raises the formation energy by 0.013 eV per atom, to −0.920."]}, "run_times": {"this_calculation": ["r²SCAN+rVV10 single point, 2 runs (5 atoms, 54 k-points): 6 s and 35 s (spin-polarised) on 4 vCPUs.", "r²SCAN+rVV10 relaxation, 3 runs (5 atoms): from 72 s (108 k-points, 6 steps) to 1.9 min (54 k-points, 8 steps) on 4 vCPUs, summing to 4.5 min.", "r²SCAN+rVV10 single point with band energies, 3 runs (5 atoms, 108 k-points): from 9 s (bands at 4 k-points) to 37 s (bands at 101 k-points) on 4 vCPUs, summing to 63 s.", "r²SCAN+rVV10+SOC single point with band energies (5 atoms, 54 k-points, bands at 9 k-points): 38 s on 4 vCPUs (AMD EPYC 9R45).", "Together these used 27 vCPU-minutes."]}}